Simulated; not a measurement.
{"formula": "C3H8MgN2O6", "space_group": "P2_12_12_1", "property": "refractive index and optical absorption", "method": {"name": "r²SCAN+rVV10 by independent particles, moved to HSE06's gap, without excitons, local fields, phonons or spin–orbit coupling", "program": "dft", "known_error": "In our tests on 54 crystals with direct gaps over 1.2 eV, it missed the refractive index measured below the gap by 3% on average, while Abbe numbers were about a quarter too high, and absorption near the edge was often only half the measured."}, "notes": ["The onsets share the error of HSE06's gap. In our tests on 19 crystals other than halides to which it gave over 6 eV, HSE06 missed the measured gap, mostly an edge of absorption, by 0.65 eV on average, and was usually too narrow.", "Coordinates of k are in the reciprocal axes of the conventional cell.", "The remaining notes are on the crystal's structure and ground state.", "The gap in r²SCAN+rVV10 is typically 20 to 30% too narrow, by our tests."], "structure": {"cell": {"a": 7.323, "b": 7.858, "c": 13.702}, "sites": [["N", "4a", 0.1765, 0.2152, 0.0391], ["N", "4a", 0.2411, 0.682, 0.4634], ["H", "4a", -0.0081, 0.4873, 0.7839], ["H", "4a", 0.02, 0.3291, 0.4825], ["H", "4a", 0.0336, 0.9293, 0.3109], ["H", "4a", 0.0992, 0.6886, 0.4613], ["H", "4a", 0.2312, 0.0959, 0.0357], ["H", "4a", 0.2181, 0.4419, 0.9793], ["H", "4a", 0.2044, 0.2818, 0.8965], ["H", "4a", 0.2225, 0.266, 0.103], ["Mg", "4a", 0.2379, 0.2815, 0.6643], ["C", "4a", 0.0055, 0.6955, 0.9973], ["C", "4a", 0.0058, 0.9832, 0.2376], ["C", "4a", 0.0088, 0.0578, 0.7855], ["O", "4a", 0.0757, 0.4959, 0.6433], ["O", "4a", 0.081, 0.1326, 0.5727], ["O", "4a", 0.0936, 0.9247, 0.1669], ["O", "4a", 0.0952, 0.1968, 0.787], ["O", "4a", 0.1114, 0.5989, 0.2685], ["O", "4a", 0.1219, 0.6153, 0.0472]], "relaxed_in": "r²SCAN+rVV10", "starting_structure": "a measured one from the Crystallography Open Database"}, "values": {"refractive_index_at_long_wavelengths": 1.51, "electronic_permittivity": 2.28, "refractive_index_at_589_nm": 1.52, "refractive_index_at_589_nm_by_polarisation": {"along a": 1.51, "along b": 1.52, "along c": 1.53}, "birefringence_at_long_wavelengths": 0.025, "birefringence_at_589_nm": 0.026, "abbe_number": 60, "onset_of_direct_absorption_at_1_per_μm_eV": 6.93, "onset_above_band_gap_eV": 0.11, "onset_of_direct_absorption_at_10_per_μm_eV": 7.26, "direct_absorption_at_589_nm_per_μm": 0, "efficiency_of_an_ideal_solar_cell_0.5_μm_thick_by_direct_absorption_percent": 0.0}, "ground_state": {"method": "r²SCAN+rVV10", "program": "dft", "energy_above_hull_meV_per_atom": 172, "magnetic_order": "none"}, "notes_on_the_results": {"notes": ["Every transition is moved up by 1.38 eV, which makes the least direct gap 6.85 eV, as in HSE06. The band gap in HSE06 is 6.82 eV, and without phonons nothing is absorbed between the two.", "The transition across r²SCAN+rVV10's least direct gap, at the zone-boundary point k = (0.5, 0, 0), is forbidden or nearly so: its Kane energy 2|p|²/m is under 0.01 eV. The first transition at that point whose mean Kane energy is 1 eV or more lies 1.05 eV higher.", "The polarisations' onsets lie close together: their spread, from where one reaches 1 per μm to where all do, is 0.07 eV.", "Up to 14 eV, the mean ε₂, smoothed by 0.1 eV, has peaks of 2.4 at 8.2 eV and 1.8 at 11.4 eV."]}, "run_times": {"this_property": ["HSE06 single point with band energies (80 atoms, 8 k-points, bands at 4 k-points): 43 s on 32 vCPUs (AMD EPYC).", "r²SCAN+rVV10 single point with independent-particle optics (80 atoms, 24 k-points, 12-point k-mesh for the optics, 344 bands, k·p interpolation between the k-points): 79 s on 16 vCPUs (AMD EPYC).", "r²SCAN+rVV10 single point with independent-particle optics (80 atoms, 24 k-points, 1 k-point for the optics, 129 empty bands): 61 s on 16 vCPUs (AMD EPYC).", "Together these used 60 vCPU-minutes."]}}